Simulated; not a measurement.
{"formula": "Ba2LaCrO6", "space_group": "C2/m", "property": "refractive index and optical absorption", "method": {"name": "r²SCAN+U by independent particles, moved to HSE06's gap, without excitons, local fields, phonons or spin–orbit coupling", "program": "dft", "known_error": "We have no test on magnets, and in our tests on 54 other crystals with direct gaps over 1.2 eV, it missed the refractive index measured below the gap by 3% on average."}, "notes": ["HSE06 can hold up moments and open a false gap in a compound that is really a metal, as many with one d electron or a mixed valence are.", "The onsets share the error of HSE06's gap. In our tests on 44 magnetic insulators of 3d metals, HSE06 missed the measured gap, mostly an edge of absorption, by 0.7 eV on average, and was usually too wide.", "Coordinates of k are in the reciprocal axes of the conventional cell.", "The remaining notes are on the crystal's structure and ground state.", "r²SCAN+U can choose the wrong magnetic order, or give one to a crystal that really has none.", "With a U, an order of the d orbitals can distort a crystal far more than it really does."], "caution": "Some of these results are doubtful; see the notes after them.", "values": {"refractive_index_at_long_wavelengths": 2.33, "electronic_permittivity": 5.45, "refractive_index_at_589_nm": 2.64, "refractive_index_at_589_nm_by_polarisation": {"along b": 2.56, "at 26° from a": 2.64, "at 61° from c": 2.71}, "birefringence_at_long_wavelengths": 0.044, "birefringence_at_589_nm": 0.15, "abbe_number": null, "onset_of_direct_absorption_at_1_per_μm_eV": 1.83, "onset_above_band_gap_eV": 0.06, "onset_of_direct_absorption_at_10_per_μm_eV": 2.27, "direct_absorption_at_589_nm_per_μm": 1.8, "efficiency_of_an_ideal_solar_cell_0.5_μm_thick_by_direct_absorption_percent": 24.2}, "structure": {"cell": {"a": 10.339, "b": 5.921, "c": 5.987, "beta": 124.99}, "sites": [["Ba", "4i", 0.247, 0, 0.7451], ["La", "2a", 0, 0, 0], ["Cr", "2d", 0, 0.5, 0.5], ["O", "4i", 0.2755, 0, 0.2432], ["O", "8j", 0.0173, 0.2764, 0.3001]], "relaxed_in": "r²SCAN+U (U = 1 eV on Cr)", "starting_structure": "a calculated one from the Alexandria database"}, "ground_state": {"method": "r²SCAN+U", "program": "dft", "energy_above_hull_meV_per_atom": 146, "magnetic_order": "ferromagnetic"}, "notes_on_the_results": {"notes": ["Every transition is moved up by 1.40 eV, which makes the least direct gap 1.82 eV, as in HSE06. The band gap in HSE06 is 1.77 eV, and without a phonon or the flip of a spin nothing is absorbed between the two.", "The transition across r²SCAN+U's least direct gap, at a point near k = (0.88, 0, −0.04), is weak: its Kane energy 2|p|²/m is 0.01 eV, as a mean over polarisations. No transition at that point up to 3.0 eV higher has a mean Kane energy of 1 eV.", "The polarisations' onsets lie close together: their spread, from where one reaches 1 per μm to where all do, is 0.03 eV.", "Up to 9 eV, the mean ε₂, smoothed by 0.1 eV, has 5 peaks, of which the lowest in energy and the most prominent are 3.2 at 2.4 eV, 4.3 at 3.6 eV, 3.7 at 4.6 eV and 6.7 at 8.0 eV.", "Light of 589 nm lies above the direct gap, so the index there is the real part of a complex one, which we haven't tested and which can change fast with the wavelength. The mean index doesn't rise from 656 nm to 486, where it is 2.61 and 2.20, so it has no Abbe number.", "Sunlight (AM1.5G) offers 20.6 mA/cm² above the band gap of 1.77 eV, of which a film 500 nm thick on a mirror, with no reflection at its front, absorbs 17.9 by direct transitions. With only the radiative loss of a perfect absorber with that gap, a film's efficiency would be 24.2%. That is as uncertain as the absorption near the edge.", "The shift exceeds the gap that it corrects, so the strength of the absorption near the edge is uncertain. Where that absorption is strong, the index is uncertain too, even at long wavelengths. In a magnet one shift for all transitions is crude, and those within an ion's own shell, which colour many such crystals, are missing. r²SCAN+U misplaces the f levels of La, so the transitions from or to them are unreliable.", "The remaining notes are on the crystal's structure and ground state.", "The crystal's relaxation began in space group Fm-3m with 10 atoms in the primitive cell, and didn't keep that symmetry.", "In our tests on oxides of tetravalent or pentavalent Cr, so narrow a gap in r²SCAN with a U was typically a quarter of HSE06's. So it may be several times too narrow, though the only one that we could set against measurement was too wide."]}, "run_times": {"this_property": ["HSE06 single point with band energies (10 atoms, 48 k-points, bands at 7 k-points, spin-polarised): 44 s on 16 vCPUs (Intel Xeon).", "r²SCAN+U single point with independent-particle optics (10 atoms, 280 k-points, 140-point k-mesh for the optics, 100 bands, k·p interpolation between the k-points, spin-polarised): 68 s on 16 vCPUs (Intel Xeon).", "r²SCAN+U single point with independent-particle optics (10 atoms, 280 k-points, 1 k-point for the optics, 40 empty bands, spin-polarised): 42 s on 16 vCPUs (Intel Xeon).", "Together these used 41 vCPU-minutes."]}}